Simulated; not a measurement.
{"formula": "SmPdP", "space_group": "P6_3/mmc", "property": "Bader charges", "method": {"name": "r²SCAN, with Bader's analysis of the density", "program": "our DFT code", "known_error": "In our tests on ten compounds of lanthanides with 4f in the core, our DFT code's charge on the lanthanide was 0.03 to 0.08 e higher than VASP's, and no other element's differed by more."}, "notes": ["A Bader charge is not an oxidation state: in a salt it's usually smaller, and in an alloy it also counts how the atoms share the space.", "Our own script averages the atoms' charges, and gives any maximum of the density on a bond between two like atoms of a non-metal or metalloid to those atoms.", "Electrons between the atoms, as in an electride, count as an atom's unless the density has a maximum there.", "The remaining notes are on the crystal's structure and ground state.", "Sm is calculated as trivalent, with its 4f electrons held in the core, so their moment and levels are left out. Its PAW file is pslibrary's, regenerated with an added f projector that was set by agreement with VASP."], "structure": {"cell": {"a": 4.184, "c": 7.748}, "sites": [["Sm", "2a", 0, 0, 0], ["Pd", "2c", "1/3", "2/3", 0.25], ["P", "2d", "1/3", "2/3", 0.75]], "relaxed_in": "r²SCAN", "starting_structure": "a calculated one from the Materials Project"}, "values": {"mean_charges_e": {"Sm": 1.71, "Pd": -0.67, "P": -1.04}, "mean_basin_volumes_Å3": {"Sm": 17.7, "Pd": 20.0, "P": 21.1}}, "ground_state": {"method": "r²SCAN", "program": "our DFT code", "energy_above_hull_meV_per_atom": 0, "magnetic_order_without_4f_moments": "none"}, "run_times": {"this_property": ["Our DFT code, r²SCAN single point with Bader charges (6 atoms, 1,008 k-points): 15 s on 4 vCPUs (AMD EPYC)."]}}